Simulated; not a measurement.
{"formula": "BaZn2Ti2O7", "space_group": "Imm2", "property": "spin–orbit splittings at the band edges", "method": {"name": "r²SCAN with spin–orbit coupling", "program": "dft", "known_error": "In our tests on 11 semiconductors with no atom heavier than tellurium, r²SCAN's split-off energies were typically 5% under the measured ones (in Carrier and Wei, arXiv:cond-mat/0403409), while its gaps are usually too narrow, and its spin splittings have had only one test against measurement (Sakano et al., arXiv:1205.3005)."}, "notes": ["The bands, and so the gap, were made self-consistent with spin–orbit coupling, with no atom moved.", "Coordinates of k are in the reciprocal axes of the conventional cell.", "The remaining notes are on the crystal's structure and ground state.", "The gap in r²SCAN is typically 20 to 30% too narrow, by our tests."], "values": {"r²SCAN_gap_without_the_coupling_eV": 2.82, "r²SCAN_gap_with_the_coupling_eV": 2.82, "valence_top_at": "near k = (0.46, 0, 0.04)", "conduction_bottom_at": "near k = (0.02, 1, 0.02)", "valence_spin_splitting_meV": 10, "conduction_spin_splitting_meV": 2, "conduction_spin_splitting_coefficient_α_eV_Å": "under 0.05"}, "structure": {"cell": {"a": 3.765, "b": 16.279, "c": 4.946}, "sites": [["Ba", "2a", 0, 0, 0], ["Zn", "4d", 0, 0.2658, 0.4761], ["Ti", "4d", 0, 0.3856, 0.9916], ["O", "2b", 0, 0.5, 0.8976], ["O", "4d", 0, 0.1189, 0.4083], ["O", "4d", 0, 0.2683, 0.8793], ["O", "4d", 0, 0.3842, 0.352]], "relaxed_in": "r²SCAN", "starting_structure": "a calculated one from the Alexandria database"}, "ground_state": {"method": "r²SCAN", "program": "dft", "energy_above_hull_meV_per_atom": 59, "magnetic_order": "none"}, "notes_on_the_results": {"notes": ["Without the coupling, neither edge is a threefold level that lies clear of the other bands, so no split-off energy is given.", "Spins at the valence edge: the band's two branches lie 9.8 meV apart. The edge is a valley away from the k-points at which time reversal makes them meet, so it has no linear coefficient.", "Spins at the conduction edge: the band's two branches lie 1.7 meV apart. The edge lies 0.044 Å⁻¹ from the zone-boundary point k = (0, 1, 0), where time reversal makes them meet, and under 1 meV lower than the band there. Near that point they have no splitting that is linear in k, or one with a coefficient under 0.05 eV Å. The fit gives about 0.024, which is too small to be resolved here."]}, "run_times": {"this_property": ["r²SCAN+SOC single point with band energies (12 atoms, 64 k-points, with a search for the band edges over many further k-points): 21 s on 16 vCPUs (AMD EPYC)."]}}